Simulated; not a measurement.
{"material": "amorphous Ga₇₇Al₂₃ oxide", "family": "amorphous oxide semiconductors", "design": {"base": "Ga", "second": "Al", "second_percent": 23, "third": null, "third_percent": 0, "fourth": null, "fourth_percent": 0}, "nominal_atomic_percent": {"Al": 9.2, "Ga": 30.8, "O": 60.0}, "method": "One cell of this glass, which learned potentials quenched from the melt and DFT then relaxed. One cell's values scatter about the glass's. Springs kept the hot anions from pairing. So fast a quench leaves more disorder than a real glass has, and the composition may really crystallise or unmix. VASP then calculated the cells in r²SCAN+rVV10 at one k-point, without spin. A cell counts as relaxed if no force is over 0.15 eV/Å. A learned potential proposes how the ions follow a strain or a field, and directions in which it slides are pinned. That can leave one cell's modulus a fifth too high. The moduli are Voigt's averages, an upper bound. Neighbours are counted within 1.32 times the cation's usual distance to its three nearest anions, and their means are over the cations. The mean bond length averages each kind of bond's median. The formation energy is from the elements' crystals and molecules, whose runs had their own cutoff and k-meshes, with no correction. The electrons' responses are plain r²SCAN's. The spectrum is of independent electrons on a finer mesh, with the empty bands raised by HSE06's shift. Tauc's line is fitted where α is 30,000 to 200,000 per cm, and no gap is given where it ends well below the cells' lowest transitions. The index is at 633 nm, from ε∞ in a finite field, with that spectrum's dispersion.", "check_against_measurements": {"summary": "Against measurements on dense films and bulk glasses of oxides and oxynitrides, this method's mean error, and its root-mean-square error in a change, were: density 1% low and 5% (45 cases); Young's modulus 18% low and 21% (29 cases); index 1% high and 3% (34 cases); dielectric constant κ 3% low and 37% (76 cases); Tauc gap 13% low and 23% (31 cases, and 1 with no value). Over amorphous materials of all sorts, they were 1% high and 2% for 50 bond lengths, and 1% high and 13% for 53 coordination numbers. No formation energy or thermal conductivity was compared.", "properties": {"density": {"bar": "met", "least_change_taken_as_resolved": "12%"}, "Young's modulus": {"bar": "missed, with an error in a change of 21% (23% among films), against a bar of 11% and 64% for predicting no change", "least_change_taken_as_resolved": "26%"}, "refractive index": {"bar": "missed, with an error in a change of 4.1% among films, against a bar of 3.5% and 19% for predicting no change", "least_change_taken_as_resolved": "7%"}, "dielectric constant κ": {"bar": "missed, with an error in a change of 37% (45% among films), against a bar of 15% and 90% for predicting no change", "least_change_taken_as_resolved": "57%"}, "mean bond length": {"bar": "missed, with an error in a change of 2.7% among films, against a bar of 2% and 22% for predicting no change", "least_change_taken_as_resolved": "4%"}, "mean coordination number": {"bar": "missed, with an error in a change of 13% (15% among films), against a bar of 10% and 69% for predicting no change", "least_change_taken_as_resolved": "17%"}}}, "atoms_in_the_cell": {"Al": 9, "Ga": 31, "O": 60}, "density_g_per_cm3": 5.002, "youngs_modulus_gpa": 133.309, "mean_coordination": 4.85, "mean_bond_length_angstrom": 1.893, "formation_energy_ev_per_atom": -2.266, "bulk_modulus_gpa": 108.263, "shear_modulus_gpa": 51.48, "failures": [], "structure_from_the_learned_potential": {"cubic_cell_side_angstrom": 10.419, "positions_angstrom": {"Al": [[1.841, 4.533, 8.256], [4.251, 6.302, 7.207], [8.793, 3.508, 2.68], [5.447, 2.255, 6.091], [4.386, 3.442, 8.415], [1.755, 7.391, 8.679], [2.372, 1.687, 7.521], [0.395, 3.609, 5.336], [4.971, 2.897, 0.675]], "Ga": [[7.402, 1.4, 1.332], [9.497, 5.631, 8.73], [7.692, 3.853, 6.695], [7.217, 6.7, 6.76], [5.187, 7.561, 4.672], [0.015, 6.54, 6.04], [2.395, 7.987, 1.354], [0.322, 5.78, 1.245], [8.357, 0.027, 9.179], [3.559, 9.492, 7.003], [4.935, 0.276, 9.659], [10.25, 8.349, 3.428], [7.724, 6.088, 2.698], [8.593, 8.031, 0.447], [3.313, 5.153, 0.641], [5.85, 4.841, 4.396], [1.191, 10.047, 9.233], [10.168, 0.452, 1.555], [5.372, 7.743, 1.608], [3.389, 3.0, 3.651], [1.418, 0.85, 4.623], [7.606, 9.343, 3.294], [1.35, 2.985, 0.119], [2.954, 0.578, 1.748], [7.073, 3.104, 9.286], [6.031, 8.218, 9.026], [10.06, 9.604, 6.513], [10.048, 2.588, 8.044], [6.839, 9.892, 6.349], [8.545, 1.379, 4.743], [4.514, 10.16, 4.079]], "O": [[9.943, 10.144, 10.207], [9.808, 6.685, 10.273], [8.461, 1.936, 8.83], [5.739, 8.988, 3.111], [7.248, 4.308, 3.172], [3.762, 6.738, 1.513], [6.573, 8.122, 5.805], [1.688, 2.733, 4.315], [7.277, 2.23, 5.809], [8.937, 9.278, 1.879], [8.965, 6.738, 7.227], [3.199, 9.296, 2.272], [3.505, 4.851, 7.687], [8.423, 10.052, 7.368], [6.954, 0.263, 10.403], [1.849, 8.519, 10.124], [4.622, 6.037, 5.521], [3.349, 1.071, 3.533], [9.492, 3.653, 6.658], [3.992, 2.217, 7.096], [3.893, 8.8, 5.167], [0.216, 3.949, 9.292], [0.19, 8.251, 5.282], [2.366, 0.342, 6.18], [3.13, 0.126, 8.67], [7.831, 8.482, 9.287], [5.515, 9.7, 7.904], [3.23, 7.71, 7.641], [2.626, 3.006, 9.185], [0.434, 5.292, 4.868], [3.95, 3.612, 2.009], [1.411, 3.232, 6.932], [8.203, 9.948, 4.93], [0.865, 7.316, 2.212], [0.806, 1.224, 8.376], [5.482, 0.508, 5.486], [7.228, 5.272, 5.621], [1.577, 4.413, 1.306], [9.52, 2.854, 4.126], [0.711, 8.823, 7.883], [5.822, 6.696, 8.023], [7.118, 7.097, 1.189], [9.271, 5.071, 2.025], [0.851, 6.043, 7.713], [1.435, 1.309, 0.968], [8.513, 7.535, 3.597], [0.57, 10.207, 3.175], [4.672, 4.367, 10.086], [4.877, 3.302, 4.701], [2.179, 5.902, 9.71], [9.194, 2.083, 1.532], [7.34, 0.874, 3.059], [4.444, 1.147, 0.911], [6.002, 3.54, 7.457], [10.255, 0.865, 5.67], [5.816, 6.428, 3.31], [5.009, 8.756, 0.018], [5.354, 2.131, 9.343], [6.775, 3.052, 0.786], [7.942, 4.643, 8.626]]}}, "structure_relaxed_by_dft": {"cubic_cell_side_angstrom": 10.375, "positions_angstrom": {"Al": [[1.761, 4.43, 8.157], [4.197, 6.271, 7.162], [8.845, 3.528, 2.608], [5.416, 2.243, 6.063], [4.332, 3.43, 8.388], [1.704, 7.384, 8.724], [2.355, 1.655, 7.517], [0.389, 3.608, 5.282], [4.953, 2.883, 0.684]], "Ga": [[7.38, 1.419, 1.338], [9.446, 5.644, 8.663], [7.635, 3.867, 6.666], [7.197, 6.692, 6.715], [5.145, 7.5, 4.646], [0.075, 6.543, 6.017], [2.437, 7.919, 1.377], [0.453, 5.747, 1.061], [8.261, 0.031, 9.131], [3.528, 9.437, 6.997], [4.891, 0.269, 9.633], [10.257, 8.28, 3.408], [7.779, 6.061, 2.629], [8.605, 8.064, 0.389], [3.291, 5.065, 0.752], [5.864, 4.804, 4.309], [1.167, 10.031, 9.251], [10.105, 0.41, 1.557], [5.395, 7.693, 1.616], [3.373, 3.002, 3.652], [1.411, 0.86, 4.611], [7.605, 9.267, 3.312], [1.283, 2.885, 0.079], [2.917, 0.531, 1.755], [7.009, 3.137, 9.239], [5.952, 8.158, 8.984], [10.021, 9.583, 6.491], [9.944, 2.551, 7.948], [6.804, 9.87, 6.309], [8.499, 1.395, 4.7], [4.461, 10.082, 4.037]], "O": [[9.823, 10.035, 10.16], [9.786, 6.731, 10.154], [8.381, 1.943, 8.796], [5.744, 8.959, 3.096], [7.29, 4.285, 3.113], [3.8, 6.675, 1.553], [6.531, 8.102, 5.759], [1.669, 2.74, 4.279], [7.25, 2.206, 5.827], [8.926, 9.227, 1.905], [8.953, 6.754, 7.162], [3.233, 9.23, 2.342], [3.42, 4.872, 7.742], [8.38, 10.044, 7.332], [6.894, 0.252, 0.022], [1.87, 8.548, 10.137], [4.559, 5.97, 5.482], [3.311, 1.078, 3.527], [9.447, 3.706, 6.609], [3.95, 2.226, 7.046], [3.852, 8.74, 5.169], [0.195, 3.929, 9.216], [0.26, 8.249, 5.265], [2.326, 0.327, 6.178], [3.096, 0.154, 8.645], [7.746, 8.445, 9.203], [5.46, 9.661, 7.87], [3.197, 7.663, 7.682], [2.585, 2.961, 9.111], [0.525, 5.296, 4.854], [4.021, 3.648, 2.052], [1.386, 3.18, 6.861], [8.21, 9.898, 4.926], [0.895, 7.248, 2.19], [0.764, 1.237, 8.384], [5.442, 0.507, 5.44], [7.2, 5.268, 5.565], [1.572, 4.219, 1.338], [9.493, 2.874, 4.088], [0.696, 8.789, 7.89], [5.773, 6.646, 7.958], [7.142, 7.097, 1.156], [9.319, 5.068, 1.903], [0.879, 6.012, 7.728], [1.416, 1.164, 0.859], [8.524, 7.473, 3.619], [0.599, 10.172, 3.172], [4.607, 4.336, 10.046], [4.891, 3.276, 4.667], [2.004, 5.971, 9.958], [9.205, 2.084, 1.483], [7.363, 0.886, 3.065], [4.397, 1.159, 0.931], [5.937, 3.561, 7.429], [10.203, 0.921, 5.677], [5.835, 6.408, 3.276], [4.948, 8.711, 0.035], [5.315, 2.12, 9.301], [6.748, 3.065, 0.781], [7.887, 4.668, 8.569]]}}, "run_times": ["melt and quench on the learned potential PET-MAD-S 1.6 (with VASP's single points, to correct its pressure), 6 runs (100 atoms): 2,594 to 3,141 s each on 16 vCPUs (AMD EPYC).", "r²SCAN+rVV10 relaxation in VASP, 6 runs (100 atoms): 438 to 1,403 s each on 16 vCPUs (AMD EPYC, Intel Xeon).", "r²SCAN response to a field in VASP, 4 runs (100 atoms): 1,114 to 2,922 s each on 16 vCPUs (AMD EPYC, Intel Xeon).", "r²SCAN+rVV10 force constants in VASP, 4 runs (100 atoms): 826 to 1,383 s each on 16 vCPUs (AMD EPYC, Intel Xeon).", "r²SCAN+rVV10 elastic constants in VASP, 6 runs (100 atoms): 1,164 to 2,148 s each on 16 vCPUs (AMD EPYC, Intel Xeon).", "HSE06 levels in VASP, 4 runs (100 atoms): 226 to 385 s each on 16 vCPUs (AMD EPYC, Intel Xeon).", "r²SCAN optical spectrum in VASP, 4 runs (100 atoms): 894 to 3,023 s each on 16 vCPUs (AMD EPYC, Intel Xeon)."]}